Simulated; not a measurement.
{"formula": "Ta4MnCo", "space_group": "I422", "property": "orbital make-up of the electronic states", "method": {"name": "r²SCAN, with Löwdin's projections of the states", "program": "our DFT code", "known_error": "In our tests on 61 crystals, our DFT code and VASP agreed within 0.05 eV on a centre and 1 point on a share nine times in ten, but another choice of orbitals often changes a share by 10 to 60% of itself, and typically moves a centre by 0.1 eV, or by 0.3 for an early metal's d and 0.7 for a metal's p."}, "notes": ["Our DFT code projects the states on free atoms' orbitals, made orthogonal by Löwdin's method, and our own script averages over energy, so counts and shares are approximate.", "A shell's centre is the mean energy of the middle 80% of its filled states, over all its element's atoms, and its marks are the means around their 10% and 90% points. Its count includes its share of the bonds, so a formally empty shell has one too.", "Energies are from the Fermi level, and states are counted down to −12 eV, or −17 for Ta 5d. A shell may have gaps between its marks, so its centre is a mean and needn't be a level. Weight in a distant band can pull a mark far out, and the centre too.", "Densities of states are of both spins, and are converged to about 5%, except beside narrow peaks and in dips. Those at the Fermi level are averaged over about 0.1 eV, so beside a steep edge they take in its tail.", "The rest of the states lies in shells that aren't named, such as most elements' outer s, or in no orbital, as between the atoms. Most metals' empty p shells aren't projected on, so their neighbours' counts and shares take in part of that weight.", "These states are calculated without spin–orbit coupling, which would split Ta 5d.", "The remaining notes are on the crystal's structure and ground state.", "r²SCAN puts the magnetic metals Cr, Fe and Co too low in energy beside many of their compounds, so one that has been made can seem unstable, most of all where that element is among its competing phases.", "r²SCAN can give a metal moments that are too large, or that the real one lacks, and can choose the wrong order."], "values": {"filled_shells": {"Ta 5d": {"electrons_per_atom": 4.0, "centre_eV": -2.13, "lower_mark_eV": -4.4, "upper_mark_eV": -0.5}, "Mn 3d": {"electrons_per_atom": 5.8, "centre_eV": -2.39, "lower_mark_eV": -4.1, "upper_mark_eV": -0.8}, "Co 3d": {"electrons_per_atom": 7.8, "centre_eV": -2.28, "lower_mark_eV": -3.8, "upper_mark_eV": -0.9}}, "states_at_the_fermi_level_per_eV_per_atom": 0.89, "mean_states_per_eV_per_atom_in_ranges_from_the_fermi_level": {"−1.5 to 0 eV": 1.2, "−0.3 to 0 eV": 0.94, "0 to 0.3 eV": 0.82, "0 to 1.5 eV": 0.84}, "shares_at_the_fermi_level_percent": {"Ta 5d": 60, "Mn 3d": 13, "Co 3d": 11, "the rest": 15}, "states_at_the_fermi_level_per_eV_per_atom_of_its_element": {"Ta 5d": 0.81, "Mn 3d": 0.7, "Co 3d": 0.6}}, "structure": {"cell": {"a": 6.18, "c": 4.965}, "sites": [["Ta", "8j", 0.3392, 0.8392, 0.25], ["Mn", "2a", 0, 0, 0], ["Co", "2b", 0, 0, 0.5]], "relaxed_in": "r²SCAN", "starting_structure": "a calculated one from the Alexandria database"}, "ground_state": {"method": "r²SCAN", "program": "our DFT code", "energy_above_hull_meV_per_atom": 81, "magnetic_order": "ferromagnetic"}, "notes_on_the_results": {"notes": ["Within 1.5 eV of the Fermi level the density of states, per eV and atom and averaged over about 0.1 eV, is highest (1.64) at the lower end of that range. Within 1.5 eV of the Fermi level it is lowest (0.73) at +0.95 eV."]}, "run_times": {"this_property": ["Our DFT code, r²SCAN single point with density of states (6 atoms, 9×9×9 k-mesh, 17×17×17 k-mesh for the density of states, spin-polarised): 40 s on 16 vCPUs (AMD EPYC)."]}}